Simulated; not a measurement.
{"formula": "Ni7Rh2Pd", "space_group": "P-1", "property": "electric field gradients and quadrupole couplings", "method": {"name": "r²SCAN", "program": "our DFT code", "known_error": "In our tests on 74 crystals, none a known magnet or with a U, 83 quadrupole couplings lay typically 10% from the measured ones, but small ones can be far off, and in four salts with nearly degenerate d orbitals Fe's Mössbauer splittings were mostly 1.6 to 3 times too large."}, "notes": ["The gradients are for atoms at rest. Vzz is the tensor's principal value of largest size. A coupling is the size of eQVzz/h, for the isotope's tabulated quadrupole moment Q (Stone, IAEA, INDC(NDS)-0833, 2021). A site's number counts its element's sites in the structure's order.", "The gradient at Pd is what is left of large parts that cancel. In our repeats of gradients over 0.3 × 10²¹ V/m² that passed our other checks, our DFT code's and VASP's sizes differed by over a quarter at 3 of 36 sites of Pd and 12 of 55 of Pt.", "The gradient at Ni1, Ni2, Ni3 and Ni4 is less sure than the known error says. In our repeats of gradients over 0.3 × 10²¹ V/m² that passed our other checks, our DFT code's and VASP's sizes differed by over a quarter at 17 of 48 sites of Ni and 12 of 44 of Ir, against 4% of all others.", "The gradients are those of the magnetic state, whose order, uneven filling of the orbitals or slight distortion can give a site a gradient or an asymmetry that the structure's symmetry forbids. Where it makes a site's atoms differ, the largest is given. An NQR line leaves out the hyperfine field of that order, which would split it.", "The remaining notes are on the crystal's structure and ground state.", "r²SCAN can give a metal moments that are too large, or that the real one lacks, and can choose the wrong order."], "caution": "Some of these results are doubtful; see the notes after them.", "values": {"sites": {"Ni1": {"Vzz_1e21_V_per_m2": 2.22, "asymmetry": 0.59, "Vzz_axis": "at 87° to its shortest bond (to Rh)", "isotope": "61Ni", "quadrupole_coupling_size_MHz": 8.69, "highest_NQR_line_MHz": 4.59}, "Ni2": {"Vzz_1e21_V_per_m2": -1.17, "asymmetry": 0.41, "Vzz_axis": "at 52° to its shortest bond (to Ni)", "isotope": "61Ni", "quadrupole_coupling_size_MHz": 4.6, "highest_NQR_line_MHz": 2.36}, "Ni3": {"Vzz_1e21_V_per_m2": -0.72, "asymmetry": 0.33, "Vzz_axis": "at 43° to its shortest bond (to Rh)", "isotope": "61Ni", "quadrupole_coupling_size_MHz": 2.81, "highest_NQR_line_MHz": 1.43}, "Ni4": {"Vzz_1e21_V_per_m2": -0.46, "asymmetry": 0.61, "Vzz_axis": "at 76° to its shortest bond (to Rh)", "isotope": "61Ni", "quadrupole_coupling_size_MHz": 1.82, "highest_NQR_line_MHz": 0.965}, "Rh": {"Vzz_1e21_V_per_m2": 0.78, "asymmetry": 0.96}, "Pd": {"Vzz_1e21_V_per_m2": 0.74, "asymmetry": 0.49, "isotope": "105Pd", "quadrupole_coupling_size_MHz": 11.8, "highest_NQR_line_MHz": 3.4}}}, "structure": {"cell": {"a": 4.401, "b": 4.458, "c": 6.748, "alpha": 102.91, "beta": 108.48, "gamma": 99.55}, "sites": [["Ni", "1a", 0, 0, 0], ["Ni", "2i", 0.1986, 0.5919, 0.1916], ["Ni", "2i", 0.396, 0.1901, 0.3934], ["Ni", "2i", 0.4011, 0.7036, 0.9031], ["Rh", "2i", 0.2133, 0.1086, 0.7123], ["Pd", "1g", 0, 0.5, 0.5]], "relaxed_in": "r²SCAN", "starting_structure": "a calculated one from the Alexandria database"}, "ground_state": {"method": "r²SCAN", "program": "our DFT code", "energy_above_hull_meV_per_atom": 35, "magnetic_order": "ferromagnetic"}, "notes_on_the_results": {"notes": ["By Löwdin's projections, Ni1's d orbitals hold 8.75 electrons, and dxy + dx²−y² − (dxz + dyz)/2 − dz² is +0.03, with z along the axis of Vzz; Ni2's d orbitals hold 8.76 electrons, and dxy + dx²−y² − (dxz + dyz)/2 − dz² is −0.01, with z along the axis of Vzz; Ni3's d orbitals hold 8.75 electrons, and dxy + dx²−y² − (dxz + dyz)/2 − dz² is +0.02, with z along the axis of Vzz. These counts move charge from anions to cations, so they compare only between sites with like neighbours, and to about 0.03 electron. A positive imbalance makes Vzz more positive, but uneven p orbitals, which aren't counted, often outweigh it.", "At Rh and Pd, a coarser mesh of k-points may change the gradient by up to a quarter, or by 0.04 × 10²¹ V/m² where it is small.", "Where the asymmetry is near 1, Vzz's sign and axis say little.", "The remaining notes are on the crystal's structure and ground state.", "The ground state leaves out spin–orbit coupling, which is strong on Rh, and can change or remove the moments, and with them the order and any gap."]}, "run_times": {"this_property": ["Our DFT code, r²SCAN single point with electric field gradients (10 atoms, 3,680 k-points, spin-polarised): 7.4 min on 32 vCPUs (Intel Xeon).", "Our DFT code, r²SCAN single point with electric field gradients (10 atoms, 1,728 k-points, spin-polarised): 4.2 min on 16 vCPUs (AMD EPYC).", "Our DFT code, r²SCAN single point (10 atoms, 847 k-points, spin-polarised): 3.3 min on 16 vCPUs (AMD EPYC).", "Together these used 5.9 vCPU-hours."]}}